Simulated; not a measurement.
{"formula": "Ca2BiTaO6", "space_group": "Cmc2_1", "property": "phonon spectrum", "method": {"name": "harmonic phonons by finite displacements in r²SCAN", "program": "The DFT code for the forces and phonopy 4.13 for the dynamical matrices, with our own scripts for the force constants, their interpolation and the sums", "known_error": "In our tests of r²SCAN on insulators without moments, the highest optical frequency at Γ, without any longitudinal shift, was typically 1.3% from the measured one (91 crystals) and the entropy at 298 K 1.2% (62), with nine in ten within about 6 and 4%, but one soft polar mode was 30% too low. Those tests had phonopy's usual interpolation, and not this one, which hasn't been tested against measurement. It's least sure for the softest sound waves, which it can make too stiff or too soft, and so for the displacements, above all in layers, chains or molecules."}, "notes": ["The force constants are from frozen waves at 6 distinct wavevectors, on a superlattice that is at least 11 Å across.", "The LO–TO splitting is from Born charges and ε∞ found by perturbation theory with r²SCAN.", "The optical frequencies at Γ are without the shift of the longitudinal modes.", "The sums over the modes are given whether or not the crystal survives to each temperature, and leave out anharmonicity and thermal expansion.", "An instability between the calculated wavevectors could be missed, as could a weak one to a uniform strain.", "The Debye temperature is that of a Debye spectrum with the same mean frequency, and can lie far from the usual one, which rests on the sound waves.", "Wavevectors q are in the reciprocal axes of the conventional cell. After ≡ comes the shortest equivalent one.", "The vibrations are calculated without spin–orbit coupling, which can shift them with such heavy atoms.", "The remaining notes are on the crystal's structure and ground state.", "With spin–orbit coupling a gap in r²SCAN is usually too narrow, so it needn't be nearer the real one than the gap without."], "caution": "Some of these results are doubtful; see the notes after them.", "structure": {"cell": {"a": 9.001, "b": 12.147, "c": 5.649}, "sites": [["Ca", "8b", 0.197, 0.1042, 0], ["Bi", "4a", 0, 0.4129, 0.0173], ["Ta", "4a", 0, 0.1863, 0.4616], ["O", "4a", 0, 0.0502, 0.3127], ["O", "4a", 0, 0.1843, 0.7918], ["O", "8b", 0.1518, 0.4943, 0.7554], ["O", "8b", 0.1644, 0.2534, 0.3316]], "relaxed_in": "r²SCAN", "starting_structure": "a calculated one from the Open Quantum Materials Database"}, "values": {"has_imaginary_modes": null, "highest_frequency_cm-1": 866, "optical_frequencies_at_gamma_cm-1": [65, 70, 77, 87, 88, 92, 93, 125, 127, 132, 133, 143, 146, 152, 165, 167, 171, 171, 199, 220, 228, 240, 241, 241, 244, 244, 255, 266, 271, 285, 288, 296, 298, 314, 319, 320, 338, 341, 354, 364, 364, 380, 385, 423, 450, 453, 465, 509, 545, 700, 723, 728, 736, 755, 773, 858, 865], "highest_longitudinal_frequency_at_gamma_cm-1": 866, "frequencies_at_zone_boundary_cm-1": {"q = (1, 0, 0) ≡ (0, 1, 0)": [4, 44, 48, 49, 58, 68, 72, 79, 82, 90, 103, 103, 140, 146, 146, 150, 153, 155, 173, 187, 206, 207, 208, 229, 229, 241, 244, 250, 253, 259, 272, 284, 288, 294, 295, 308, 311, 316, 333, 349, 354, 354, 360, 381, 383, 388, 424, 438, 463, 465, 528, 551, 707, 710, 736, 750, 776, 784, 860, 866], "q = (1, 0, 1/2)": [28, 28, 61, 61, 66, 66, 80, 80, 99, 99, 105, 105, 137, 137, 148, 148, 155, 155, 182, 182, 189, 189, 220, 220, 235, 235, 259, 259, 267, 267, 282, 282, 312, 312, 318, 318, 329, 329, 343, 343, 355, 355, 369, 369, 389, 389, 438, 438, 468, 468, 507, 507, 723, 723, 755, 755, 768, 768, 864, 864], "q = (1/2, 1/2, 0)": [42, 48, 49, 57, 67, 68, 76, 80, 89, 90, 114, 115, 136, 138, 147, 150, 151, 164, 172, 178, 189, 207, 221, 226, 226, 234, 239, 250, 252, 261, 265, 274, 292, 297, 302, 308, 311, 316, 335, 344, 351, 354, 364, 383, 384, 409, 420, 446, 457, 468, 517, 549, 703, 718, 729, 759, 779, 782, 861, 862], "q = (1/2, 1/2, 1/2)": [48, 48, 63, 63, 77, 77, 80, 80, 101, 101, 116, 116, 126, 126, 146, 146, 164, 164, 176, 176, 196, 196, 202, 202, 232, 232, 253, 253, 266, 266, 286, 286, 303, 303, 319, 319, 336, 336, 350, 350, 357, 357, 369, 369, 385, 385, 434, 434, 478, 478, 505, 505, 728, 728, 743, 743, 775, 775, 863, 863], "q = (0, 0, 1/2)": [54, 54, 57, 57, 74, 74, 83, 83, 100, 100, 128, 128, 132, 132, 137, 137, 157, 157, 185, 185, 191, 191, 199, 199, 218, 218, 255, 255, 270, 270, 283, 283, 305, 305, 309, 309, 340, 340, 344, 344, 359, 359, 375, 375, 383, 383, 441, 441, 477, 477, 505, 505, 739, 739, 753, 753, 759, 759, 863, 863]}, "dispersion_cm-1": {"(ζ, 0, 0)": {"ζ = 0": [0, 0, 0, 65, 70, 78, 87, 87, 92, 93, 125, 127, 132, 133, 143, 146, 152, 165, 167, 171, 180, 199, 220, 228, 240, 241, 244, 244, 255, 262, 266, 276, 285, 288, 296, 298, 314, 319, 320, 341, 354, 361, 364, 380, 382, 423, 424, 450, 465, 478, 509, 545, 700, 723, 728, 755, 773, 791, 858, 865], "ζ = 1/2*": [24, 41, 55, 59, 70, 75, 76, 81, 85, 89, 114, 115, 135, 137, 139, 147, 162, 164, 164, 186, 200, 201, 217, 224, 227, 231, 240, 249, 252, 264, 265, 282, 285, 298, 301, 309, 310, 316, 337, 343, 346, 358, 364, 383, 387, 407, 421, 451, 453, 468, 520, 547, 703, 717, 726, 765, 771, 788, 861, 862], "ζ = 1": [4, 44, 48, 49, 58, 68, 72, 79, 82, 90, 103, 103, 140, 146, 146, 150, 153, 155, 173, 187, 206, 207, 208, 229, 229, 241, 244, 250, 253, 259, 272, 284, 288, 294, 295, 308, 311, 316, 333, 349, 354, 354, 360, 381, 383, 388, 424, 438, 463, 465, 528, 551, 707, 710, 736, 750, 776, 784, 860, 866]}, "(0, ζ, 0)": {"ζ = 0": [0, 0, 0, 65, 70, 77, 87, 89, 93, 97, 125, 127, 132, 133, 144, 146, 152, 167, 171, 171, 185, 199, 220, 228, 241, 241, 244, 244, 246, 255, 266, 271, 285, 296, 296, 298, 319, 320, 338, 341, 353, 354, 364, 364, 385, 398, 427, 453, 465, 466, 509, 555, 700, 727, 736, 755, 773, 780, 858, 866], "ζ = 1/2*": [15, 29, 45, 46, 67, 67, 78, 87, 91, 94, 108, 115, 136, 144, 144, 148, 150, 160, 168, 194, 196, 202, 203, 232, 234, 240, 244, 249, 252, 260, 265, 276, 283, 295, 298, 300, 318, 319, 337, 342, 354, 355, 357, 374, 385, 394, 426, 445, 464, 465, 518, 554, 702, 719, 736, 755, 774, 781, 859, 866], "ζ = 1": [4, 44, 48, 49, 58, 68, 72, 79, 82, 90, 103, 103, 140, 146, 146, 150, 153, 155, 173, 187, 206, 207, 208, 229, 229, 241, 244, 250, 253, 259, 272, 284, 288, 294, 295, 308, 311, 316, 333, 349, 354, 354, 360, 381, 383, 388, 424, 438, 463, 465, 528, 551, 707, 710, 736, 750, 776, 784, 860, 866]}, "(0, 0, ζ)": {"ζ = 0": [0, 0, 0, 65, 74, 77, 87, 90, 92, 93, 125, 127, 132, 134, 143, 147, 152, 165, 169, 171, 171, 199, 220, 228, 240, 241, 241, 244, 254, 255, 271, 273, 288, 288, 298, 308, 314, 319, 338, 338, 354, 364, 364, 380, 385, 423, 449, 450, 453, 465, 509, 545, 723, 728, 736, 754, 773, 778, 858, 865], "ζ = 1/4*": [30, 32, 62, 65, 70, 79, 84, 90, 90, 94, 123, 128, 131, 132, 138, 146, 147, 166, 174, 178, 181, 199, 215, 217, 221, 227, 249, 253, 266, 270, 277, 281, 293, 298, 301, 313, 314, 325, 340, 347, 355, 361, 368, 378, 381, 408, 448, 455, 460, 462, 503, 533, 728, 738, 741, 749, 767, 773, 860, 865], "ζ = 1/2": [54, 54, 57, 57, 74, 74, 83, 83, 100, 100, 128, 128, 132, 132, 137, 137, 157, 157, 185, 185, 191, 191, 199, 199, 218, 218, 255, 255, 270, 270, 283, 283, 305, 305, 309, 309, 340, 340, 344, 344, 359, 359, 375, 375, 383, 383, 441, 441, 477, 477, 505, 505, 739, 739, 753, 753, 759, 759, 863, 863]}}, "density_of_states": {"bin_width_cm-1": 50, "percent_of_modes": [3, 13, 10, 9, 9, 11, 11, 9, 4, 4, 3, 0, 0, 0, 5, 5, 0, 3]}, "mean_frequency_cm-1": 314, "mean_frequency_by_element_cm-1": {"Ca": 211, "Bi": 112, "Ta": 182, "O": 405}, "debye_temperature_of_the_mean_frequency_K": 603, "widest_gap_cm-1": 145, "branch_groups": [{"branches": 50, "range_cm-1": [0, 479], "kinetic_energy_percent": {"O": 54, "Ca": 24, "Bi": 12, "Ta": 11}}, {"branches": 2, "range_cm-1": [499, 555], "kinetic_energy_percent": {"O": 96}}, {"branches": 6, "range_cm-1": [700, 791], "kinetic_energy_percent": {"O": 89, "Ta": 11}}, {"branches": 2, "range_cm-1": [858, 866], "kinetic_energy_percent": {"O": 99}}], "zero_point_energy_meV_per_atom": 58.4, "vibrational_free_energy_meV_per_atom": {"50 K": 58, "100 K": 55, "200 K": 43, "298 K": 22, "600 K": -80, "1000 K": -272}, "vibrational_entropy_J_per_K_mol_atoms": {"50 K": 2.6, "100 K": 7.5, "200 K": 16.8, "298 K": 24.2, "600 K": 39.6, "1000 K": 51.8}, "isochoric_heat_capacity_J_per_K_mol_atoms": {"50 K": 4.5, "100 K": 10.0, "200 K": 16.8, "298 K": 20.0, "600 K": 23.4, "1000 K": 24.3}, "isochoric_specific_heat_at_298_K_J_per_g_K": 0.354, "mean_on_site_force_constant_N_per_m": {"Ca": 122, "Bi": 231, "Ta": 831, "O": 199}, "rms_displacement_along_one_axis_at_298_K_Å": null, "rms_displacement_along_one_axis_at_0_K_Å": null, "rms_displacement_by_axis_at_298_K_Å": null}, "ground_state": {"method": "r²SCAN", "program": "dft", "energy_above_hull_meV_per_atom": 69, "magnetic_order": "none"}, "notes_on_the_results": {"notes": ["For the interpolation, each force constant, apart from the dipoles' part, which is summed by Ewald's method, is shared among its pair's periodic images, with weights that fall as the seventh power of their distance, and the shares are then adjusted to meet Born and Huang's conditions of rotational invariance and zero stress. That leaves the modes at the superlattice's own wavevectors as they were calculated.", "The mode of 4 cm⁻¹ at the zone-boundary point q = (1, 0, 0) ≡ (0, 1, 0) is within the calculation's noise of zero, and so might be imaginary.", "The zone's boundary is listed only where a wave doubles the cell. The softest mode there has 37% of its kinetic energy on Ta, 33% on Ca and 25% on O. O moves furthest.", "A mode at Γ or on the zone's boundary is too soft, beside the calculation's noise, to be sure of its frequency or that it's real, so the displacements are unsettled and may be far off, and the sums at 50 to 200 K are less sure than the rest.", "The dispersion's lines are in the reciprocal axes of the conventional cell, and run from Γ up to the wave that doubles the primitive cell. A point with * is interpolated, which is least sure for the lowest branches, and can make a real mode imaginary, or an imaginary one real. At ζ = 0 the longitudinal modes have their shift for that direction.", "The remaining notes are on the crystal's structure and ground state.", "Without spin–orbit coupling, a wide gap in r²SCAN of an oxide of Bi is typically within about 10% of the measured edge of absorption."]}, "run_times": {"this_property": ["r²SCAN single point, 35 runs (20 atoms, 48 k-points): 23 to 29 s each on 4 vCPUs (AMD EPYC), summing to 15 min.", "r²SCAN single point, 111 runs (40 atoms, 24 k-points): 10 to 26 s each on 16 vCPUs (AMD EPYC), summing to 36 min.", "r²SCAN DFPT permittivity and Born charges with their ground state (20 atoms, 36 k-points, further k-points of its own for the field's response): 19 s on 16 vCPUs (AMD EPYC).", "phonopy, phonon spectrum and thermal properties from given force constants (20 atoms): 4 s on 4 vCPUs (AMD EPYC).", "phonopy, phonon spectrum and thermal properties from given force constants (20 atoms): 32 s on 1 vCPU (Intel Xeon).", "phonopy, phonon density of states from given force constants (20 atoms): 8 s on 1 vCPU (Intel Xeon).", "phonopy, phonon dispersion from given force constants (20 atoms): 1 s on 1 vCPU (Intel Xeon).", "Together these used 11 vCPU-hours."]}}